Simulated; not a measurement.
{"formula": "C2H4AlCl4Cu", "space_group": "Pna2_1", "property": "band gap", "method": {"name": "HSE06, without phonons or spin–orbit coupling, but for the values that name the coupling", "program": "dft"}, "notes": ["HSE06's band edges were sought on its k-mesh, at points where the ground state's bands lie at or near their edges, and where its own levels pointed to a narrower gap. So a place that symmetry doesn't fix is usually taken from those bands, and is only rough.", "Coordinates of k are in the reciprocal axes of the conventional cell.", "The remaining notes are on the crystal's structure and ground state.", "r²SCAN binds monovalent Cu in halides too weakly against divalent Cu and the metal, by 0.3 to 0.5 eV for each Cu atom in our tests against measurement. So it makes the real CuCl, CuBr and CuI unstable, and halides with less Cu too stable."], "structure": {"cell": {"a": 7.172, "b": 15.785, "c": 6.921}, "sites": [["Cu", "4a", 0.0766, 0.0823, 0], ["Al", "4a", 0.187, 0.1295, 0.509], ["C", "4a", 0.0639, 0.8058, 0.5023], ["C", "4a", 0.1886, 0.8717, 0.5156], ["H", "4a", 0.0175, 0.7722, 0.6306], ["H", "4a", 0.0347, 0.7757, 0.3645], ["H", "4a", 0.2409, 0.3956, 0.8879], ["H", "4a", 0.2566, 0.3917, 0.1545], ["Cl", "4a", 0.0808, 0.9366, 0.0133], ["Cl", "4a", 0.1327, 0.2607, 0.5071], ["Cl", "4a", 0.1683, 0.5902, 0.2672], ["Cl", "4a", 0.1671, 0.5888, 0.7548]], "relaxed_in": "r²SCAN+rVV10", "starting_structure": "a measured one from the Crystallography Open Database"}, "values": {"band_gap_eV": 5.37, "gap_type": "indirect, but nearly direct", "valence_top_at": "near k = (0, 0, 0.3)", "conduction_bottom_at": "Γ", "least_direct_gap_eV": 5.39, "least_direct_gap_at": "Γ", "band_gap_with_spin_orbit_eV": 5.34}, "ground_state": {"method": "r²SCAN+rVV10", "program": "dft", "energy_above_hull_meV_per_atom": 63, "band_gap_eV": 3.86, "magnetic_order": "none"}, "notes_on_the_results": {"notes": ["At their nearest, the two edges' k-points lie 0.27 Å⁻¹ apart.", "The gap with spin–orbit coupling is HSE06's, less the 0.03 eV that the coupling takes from the gap in r²SCAN on this structure.", "The remaining notes are on the crystal's structure and ground state.", "Its volume ends 6% smaller than in the measured structure from which it began. The calculation leaves out thermal and zero-point expansion."], "on_the_method": {"known_error": "In our tests on ten ionic halides to which it gave 4 to 6 eV, HSE06 was 1.1 to 2.6 eV narrower than the measured band gap."}}, "run_times": {"this_property": ["HSE06 single point with band energies (48 atoms, 8 k-points, bands at 5 k-points): 54 s on 32 vCPUs (AMD EPYC).", "r²SCAN single point (48 atoms, 18 k-points): 24 s on 4 vCPUs (AMD EPYC).", "r²SCAN single point (48 atoms, 60 k-points): 30 s on 16 vCPUs (AMD EPYC).", "r²SCAN single point with band energies, 2 runs (48 atoms, 18 k-points): 21 s (bands at 16 k-points) and 35 s (bands at 37 k-points) on 16 vCPUs (AMD EPYC).", "r²SCAN+SOC single point with band energies (48 atoms, 18 k-points, with a search for the band edges over many further k-points): 3.2 min on 16 vCPUs (AMD EPYC).", "Together these used 1.7 vCPU-hours.", "Of these, the runs added for a study of the band edges with spin–orbit coupling (methods run: r²SCAN, r²SCAN+SOC) used 75 vCPU-minutes.", "A calculation may also rest on runs that weren't added for it."]}}